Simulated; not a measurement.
{"formula": "Nb7B4C4", "space_group": "Immm", "property": "Raman spectrum", "method": {"name": "harmonic modes at Γ, from force constants by perturbation theory in r²SCAN", "program": "The DFT code, with our own scripts for the modes and their symmetries", "known_error": "In our tests on 8 metals, half of 23 measured Raman lines were met within 2.1%, but three were 13 to 15% off."}, "notes": ["Only a few kinds of bond are examined in naming a mode's motion, so it may also stretch others.", "The lines' areas aren't calculated.", "The k-points can move a metal's low modes far: in our tests a denser mesh raised one by half in one metal, and made a large imaginary one real in another."], "caution": "Some of these results are doubtful; see the notes after them.", "structure": {"cell": {"a": 3.148, "b": 3.225, "c": 32.293}, "sites": [["Nb", "2a", 0, 0, 0], ["Nb", "4j", 0.5, 0, 0.0816], ["Nb", "4j", 0.5, 0, 0.2142], ["Nb", "4j", 0.5, 0, 0.3527], ["B", "4i", 0, 0, 0.4717], ["B", "4j", 0.5, 0, 0.4424], ["C", "4j", 0.5, 0, 0.1473], ["C", "4j", 0.5, 0, 0.2848]], "relaxed_in": "r²SCAN", "starting_structure": "a measured one from the Crystallography Open Database"}, "values": {"lines_allowed_by_symmetry": 21, "strongest_line_cm-1": null, "strongest_line_percent_of_area": null, "strongest_line_efficiency_1e-9_per_cm_per_sr": null, "total_efficiency_1e-9_per_cm_per_sr": null, "lines": [{"frequency_cm-1": 105, "symmetry": "B2g", "kinetic_energy_and_motion": "Nb 91%"}, {"frequency_cm-1": 110, "symmetry": "B3g", "kinetic_energy_and_motion": "Nb 90%"}, {"frequency_cm-1": 147, "symmetry": "Ag", "kinetic_energy_and_motion": "Nb 97%"}, {"frequency_cm-1": 180, "symmetry": "B2g", "kinetic_energy_and_motion": "Nb 94%"}, {"frequency_cm-1": 183, "symmetry": "B3g", "kinetic_energy_and_motion": "Nb 93%"}, {"frequency_cm-1": 211, "symmetry": "B3g", "kinetic_energy_and_motion": "Nb 97%"}, {"frequency_cm-1": 211, "symmetry": "B2g", "kinetic_energy_and_motion": "Nb 97%"}, {"frequency_cm-1": 238, "symmetry": "Ag", "kinetic_energy_and_motion": "Nb 98%"}, {"frequency_cm-1": 250, "symmetry": "Ag", "kinetic_energy_and_motion": "Nb 95%"}, {"frequency_cm-1": 512, "symmetry": "B2g", "kinetic_energy_and_motion": "B 90%"}, {"frequency_cm-1": 518, "symmetry": "Ag", "kinetic_energy_and_motion": "B 97%"}, {"frequency_cm-1": 524, "symmetry": "B3g", "kinetic_energy_and_motion": "C 96%"}, {"frequency_cm-1": 525, "symmetry": "B2g", "kinetic_energy_and_motion": "C 94%"}, {"frequency_cm-1": 547, "symmetry": "B3g", "kinetic_energy_and_motion": "B 54%, C 40%"}, {"frequency_cm-1": 556, "symmetry": "B2g", "kinetic_energy_and_motion": "C 89%"}, {"frequency_cm-1": 558, "symmetry": "B3g", "kinetic_energy_and_motion": "C 49%, B 45%"}, {"frequency_cm-1": 604, "symmetry": "B3g", "kinetic_energy_and_motion": "B 95%"}, {"frequency_cm-1": 632, "symmetry": "Ag", "kinetic_energy_and_motion": "C 98%"}, {"frequency_cm-1": 661, "symmetry": "Ag", "kinetic_energy_and_motion": "C 95%"}, {"frequency_cm-1": 730, "symmetry": "B2g", "kinetic_energy_and_motion": "B 99%; stretches B–B"}, {"frequency_cm-1": 744, "symmetry": "Ag", "kinetic_energy_and_motion": "B 98%; stretches B–B"}], "optical_modes_by_where_symmetry_allows_them": {"Raman": "7Ag + 7B2g + 7B3g", "infrared": "7B1u + 7B2u + 7B3u"}}, "ground_state": {"method": "r²SCAN", "program": "dft", "energy_above_hull_meV_per_atom": 0, "magnetic_order": "none"}, "notes_on_the_results": {"notes": ["In r²SCAN the crystal has no gap, so any laser would be in resonance.", "A separate calculation of its harmonic spectrum, by frozen waves, found no imaginary mode at its own wavevectors."]}, "run_times": {"this_property": ["r²SCAN DFPT Γ-point phonons with their ground state (15 atoms, 512 k-points): 21 min on 16 vCPUs (AMD EPYC)."]}}